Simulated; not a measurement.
{"formula": "BaBiO2I", "space_group": "Cmcm", "property": "electronic permittivity and Born charges", "method": {"name": "HSE06 perturbation theory, with the ions held, on the structure from r²SCAN", "program": "dft", "known_error": "In our tests of HSE06 on 19 crystals without moments, the electronic permittivity was typically 2% from the measured one, and at worst 35% too low."}, "notes": ["Those differ slightly, which adds to the error of any difference between the runs, and can by itself fail a check.", "The indices and the reflectance, at normal incidence, hold well below the gap and above the vibrations, and the polarisability is by Clausius and Mossotti's relation. A single permittivity is a mean over directions, and the single index and the reflectance follow from the mean electronic permittivity. The principal indices are listed lowest first, and the birefringence is their spread.", "Tensors have x along a and y in the plane of a and b, and a Born tensor is that of the atom at its site's listed position, with a row for each direction of the field.", "The structure's stability wasn't tested in HSE06.", "The values leave out spin–orbit coupling.", "The remaining notes are on the crystal's structure and ground state.", "With spin–orbit coupling a gap in r²SCAN is usually too narrow, so it needn't be nearer the real one than the gap without."], "caution": "Some of these results are doubtful; see the notes after them.", "structure": {"cell": {"a": 6.11, "b": 14.274, "c": 5.864}, "sites": [["Ba", "4c", 0, 0.1009, 0.25], ["Bi", "4c", 0, 0.432, 0.25], ["O", "8e", 0.2785, 0, 0], ["I", "4c", 0, 0.7527, 0.25]], "relaxed_in": "r²SCAN", "starting_structure": "a measured one from the Crystallography Open Database"}, "values": {"electronic_permittivity": 4.23, "refractive_index": 2.06, "principal_refractive_indices": [1.99, 2.037, 2.141], "birefringence": 0.151, "reflectance_below_the_gap": 0.12, "electronic_polarisability_Å3_per_formula_unit": 15.8, "electronic_permittivity_tensor": [[4.15, 0, 0], [0, 3.96, 0], [0, 0, 4.58]], "born_charges_e": [{"site": "Ba", "mean": 2.83, "tensor": [[3.29, 0, 0], [0, 2.62, 0], [0, 0, 2.58]]}, {"site": "Bi", "mean": 3.66, "tensor": [[3.07, 0, 0], [0, 2.73, 0], [0, 0, 5.19]]}, {"site": "O", "mean": -2.54, "tensor": [[-2.49, 0, 0], [0, -1.96, 0.36], [0, 0.99, -3.17]]}, {"site": "I", "mean": -1.42, "tensor": [[-1.38, 0, 0], [0, -1.44, 0], [0, 0, -1.44]]}]}, "ground_state": {"method": "r²SCAN", "program": "dft", "energy_above_hull_meV_per_atom": 0, "magnetic_order": "none"}, "notes_on_the_results": {"notes": ["The field's k-mesh was a little too coarse. So HSE06's response is corrected by two thirds of the change that r²SCAN shows from that mesh to a converged one, since HSE06's electronic permittivity changed by about that share in our tests. Uncorrected, the mean electronic permittivity is 4.19.", "The remaining notes are on the crystal's structure and ground state.", "Without spin–orbit coupling, a wide gap in r²SCAN of an oxide of Bi is typically within about 10% of the measured edge of absorption."]}, "run_times": {"this_property": ["HSE06 single point (10 atoms, 15 k-points): 10 s on 16 vCPUs (AMD EPYC).", "HSE06 DFPT permittivity and Born charges with their ground state (10 atoms, 15 k-points): 7.0 min on 16 vCPUs (AMD EPYC).", "r²SCAN DFPT permittivity and Born charges with their ground state (10 atoms, 15 k-points): 88 s on 4 vCPUs (AMD EPYC).", "r²SCAN DFPT permittivity and Born charges with their ground state (10 atoms, 36 k-points, further k-points of its own for the field's response): 13 s on 16 vCPUs (AMD EPYC).", "Together these used 2.1 vCPU-hours."]}}